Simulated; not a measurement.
{"formula": "Au3SbS3", "space_group": "R3c", "property": "point defect", "of": {"defect": "Sb vacancy"}, "method": {"name": "r²SCAN supercell at one k-point, searched from several starting structures in PBEsol, corrected for its size, and set against HSE06's band edges", "program": "VASP 6.6.1, with our DFT code for the band edges and the permittivity, and pydefect 0.10.1 for the correction"}, "notes": ["Charges from +3 to −3 were calculated, in a supercell of 56 atoms whose images lie 11.0 Å apart. There, at one mean-value k-point, away from Γ, VASP relaxed 39 defect structures with PBEsol, and then, with r²SCAN, the best at each charge that the defect held. A relaxation stops, often at its first step in the second functional, once it is predicted to gain under 4 meV more in the first or 8 meV in the second, and that gain is counted. One that runs out of steps may have up to 50 meV left. The size correction (after Kumagai and Oba) uses a static permittivity of 11.7 to 12.6 by axis.", "The remaining notes are on the crystal's structure and ground state.", "The gap in r²SCAN is typically 20 to 30% too narrow, by our tests."], "caution": "Some of these results are doubtful; see the notes after them.", "values": {"host_band_gap_eV": 2.01, "stable_charges": [1, 0, -1, -2, -3], "transition_levels": [{"charges": "+1/0", "above_valence_band_eV": null, "below_conduction_band_eV": null}, {"charges": "0/-1", "above_valence_band_eV": null, "below_conduction_band_eV": null}, {"charges": "-1/-2", "above_valence_band_eV": 1.32, "below_conduction_band_eV": 0.69}, {"charges": "-2/-3", "above_valence_band_eV": 1.36, "below_conduction_band_eV": 0.64}], "formation_energy_with_fermi_level_at_valence_band_top_eV": {"+2": 2.23, "+1": 1.84, "0": null, "-1": 3.15, "-2": 4.47, "-3": 5.83}, "formation_energy_with_fermi_level_in_mid_gap_eV": 2.15, "growth_for_these_energies": {"favours_the_defect": "most", "chemical_potentials_from_elements_at_0_K_eV": {"Sb": -0.51}, "in_equilibrium_with": ["solid Au₂S from the Materials Project", "solid Sb₂S₃ from the Materials Project", "solid AuS from our own calculations"]}, "opposite_growth": {"chemical_potentials_from_elements_at_0_K_eV": {"Sb": -0.26}, "in_equilibrium_with": ["elemental Au", "solid Au₂S from the Materials Project", "solid Sb₂S₃ from the Materials Project"], "adds_to_formation_energy_eV": 0.25}, "unpaired_electrons": {"+1": 0, "0": 1, "-1": 0, "-2": 1, "-3": 0}}, "structure": {"cell": {"a": 10.952, "c": 9.267}, "sites": [["Au", "18b", 0.0628, 0.281, 0], ["Sb", "6a", 0, 0, 0.3147], ["S", "18b", 0.2102, 0.4445, 0.831]], "relaxed_in": "r²SCAN", "starting_structure": "a guess, made by putting other elements into another crystal's structure, and relaxing or resizing it with learned potentials"}, "ground_state": {"method": "r²SCAN", "program": "our DFT code", "energy_above_hull_meV_per_atom": 3, "magnetic_order": "none"}, "notes_on_the_results": {"notes": ["Aligned by the mean electrostatic potential, HSE06's valence-band top lies 0.34 eV below r²SCAN's, and its conduction-band bottom 0.13 eV above r²SCAN's, whose gap is 1.54 eV with the supercell's settings. These values leave out spin–orbit coupling, which narrows the ground state's gap by 0.09 eV. Unless it is said below, a deep level stays put while those edges move, so its depth changes by that edge's shift.", "At a charge of −3, its 3 nearest S (at first 2.53 Å away) move about 0.05 Å outwards. At a charge of −2, with one unpaired electron and 45% of the atoms' spin on two S, its 3 nearest S (at first 2.53 Å away) move about 0.05 Å outwards. At a charge of −1, one S atom nearby moves 1.2 Å, and then has 1 S at 2.15 Å and 2 Au at 2.29 to 2.35 Å, while one other S atom moves 0.8 Å towards the site. At a charge of 0, with one unpaired electron and 53% of the atoms' spin on one S, one S atom nearby moves 1.1 Å, and then has 1 S at 2.15 Å and 2 Au at 2.30 to 2.36 Å, while one other S atom moves 0.9 Å towards the site. At a charge of +1, one S atom nearby moves 1.7 Å towards the site, and then has 2 S at 2.14 Å and 1 Au at 2.41 Å.", "These energies put the crystal 3 meV per atom above its competing phases of other formulas, which is within the functional's error, so it is taken as level with them, which narrows the chemical potentials' range or fixes them.", "At a charge of 0 the defect can capture an electron from the conduction-band bottom, which frees 1.16 eV. Its luminescence isn't settled, since its level (0/−1) turns on whether one of its orbitals moves with a band edge, which is in doubt, so these numbers are only for information. The atoms then move, by 4.6 amu^½ Å in mass-weighted distance, and give 0.12 eV to phonons, so the emission peaks at 1.05 eV. Of that relaxation, 0.03 eV is the correction for the cell's size, mostly for the ions' polarisation beyond it. The motion and its forces are only those within the cell. By the forces that set off that motion, the phonons' mean energy is 17 meV, and so the Huang–Rhys factor is 6.9. That makes the band 0.11 eV wide at half its height in the cold, and 0.19 eV at 300 K. The two states' parabolas cross 2.3 eV up, which is the classical barrier to capture without light. Any error in HSE06's gap passes into these energies.", "At a charge of +3 at least one starting structure didn't settle, or rearranged the whole cell, and is left out. At the higher charges, the vacancy's holes can bond the anions around it in many ways. So further starting structures brought those anions together, or moved one towards the empty site. The most promising new structures, if any, were also relaxed in r²SCAN, and count where it finds them clearly lower. A still lower one isn't ruled out.", "These numbers aren't settled, and are only for information. With the Fermi level at the valence-band top, the formation energy came out at 2.31 eV at a charge of 0. Counted from the valence-band top, the runs put the level (+1/0) at 0.47 eV and the level (0/−1) at 0.84 eV.", "With the Fermi level at the valence-band top, the formation energy is 3.89 eV at a charge of +3. By these runs that charge is never stable, and in a larger cell the defect may not keep it.", "With the Fermi level less than 0.06 eV below the conduction-band bottom its energy is below zero, so it would form until it had pushed the Fermi level back.", "The energy at a charge of 0 and the levels beside it aren't settled, since they turn on whether one of its orbitals shifts with a band edge from r²SCAN to HSE06. At a charge of +2, where it isn't stable, the last carriers may be the band's own, which only so small a cell holds near the defect. The size correction reaches 2.0 eV, so the energy at a charge of −3 is less sure. The charge −2 is stable by only 0.02 eV, which is within this method's error, so it may not be stable at all. Only the nearest neighbours are listed, so longer bonds may be left out.", "The remaining notes are on the crystal's structure and ground state.", "Learned potentials relaxed some other structures of this formula and put them higher, and DFT didn't calculate them, so one may still be lower."], "on_the_method": {"known_error": "This sort of defect wasn't checked systematically, but donors' levels deeper than 0.1 eV were 0.4 eV from measured ones on average, and anion vacancies' 0.6 eV; formation energies were 0.5 eV off for Schottky and Frenkel pairs, nearly all in halides, and a like calculation of neutral oxygen vacancies was 0.8 eV off."}}, "run_times": {"this_property": ["Our DFT code, r²SCAN single point (14 atoms, 54 k-points): 14 s on 4 vCPUs (Intel Xeon).", "Our DFT code, HSE06 single point with band energies (14 atoms, 54 k-points, bands at 4 k-points): 2.9 min on 16 vCPUs (Intel Xeon).", "Our DFT code, r²SCAN single point with band energies (14 atoms, 4×4×4 k-mesh, bands at 4 k-points): 12 s on 4 vCPUs (Intel Xeon).", "Our DFT code, r²SCAN DFPT Γ-point phonons, permittivity and Born charges with their ground state (14 atoms, 54 k-points, further k-points of its own for the field's response): 61 s on 16 vCPUs (AMD EPYC).", "pydefect, finite-size charge corrections, 48 runs: 1 to 3 s each on 4 vCPUs, summing to 1.9 min.", "Its runs, timed or not, include those on the perfect crystal, and any on an element, but not those behind its hull of competing phases."]}}